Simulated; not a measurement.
{"formula": "C12H15ClO3", "space_group": "P-1", "property": "band gap", "method": {"name": "HSE06, without phonons or spin–orbit coupling, but for the values that name the coupling", "program": "dft", "known_error": "In our tests on crystals of molecules or rare-gas atoms, HSE06's gap was 2 to 4.6 eV narrower than our G₀W₀'s and 3.8 narrower than one measured band gap, though 0.3 above one edge of absorption."}, "notes": ["HSE06's band edges were sought on its k-mesh, at points where the ground state's bands lie at or near their edges, and where its own levels pointed to a narrower gap. So a place that symmetry doesn't fix is usually taken from those bands, and is only rough.", "Coordinates of k are in the reciprocal axes of the conventional cell."], "structure": {"cell": {"a": 5.164, "b": 9.552, "c": 11.281, "alpha": 99.05, "beta": 96.61, "gamma": 92.43}, "sites": [["C", "2i", 0.0106, 0.386, 0.1471], ["C", "2i", 0.0225, 0.7595, 0.8944], ["C", "2i", 0.0819, 0.1386, 0.6865], ["C", "2i", 0.1512, 0.1463, 0.1508], ["C", "2i", 0.2003, 0.6951, 0.5763], ["C", "2i", 0.2215, 0.4383, 0.2343], ["C", "2i", 0.2171, 0.2311, 0.7998], ["C", "2i", 0.3562, 0.1989, 0.2372], ["C", "2i", 0.3806, 0.5973, 0.6302], ["C", "2i", 0.3992, 0.3451, 0.2808], ["C", "2i", 0.4031, 0.7377, 0.0341], ["C", "2i", 0.4412, 0.1618, 0.863], ["H", "2i", 0.0111, 0.0351, 0.703], ["H", "2i", 0.0781, 0.8089, 0.3555], ["H", "2i", 0.0467, 0.6343, 0.5123], ["H", "2i", 0.1221, 0.5399, 0.8853], ["H", "2i", 0.0677, 0.255, 0.8603], ["H", "2i", 0.1226, 0.0343, 0.1138], ["H", "2i", 0.1113, 0.7621, 0.6464], ["H", "2i", 0.284, 0.3321, 0.7764], ["H", "2i", 0.3106, 0.7666, 0.5311], ["H", "2i", 0.3027, 0.6518, 0.0684], ["H", "2i", 0.3677, 0.069, 0.8981], ["H", "2i", 0.4165, 0.5911, 0.333], ["H", "2i", 0.4259, 0.8757, 0.2024], ["H", "2i", 0.489, 0.126, 0.2722], ["H", "2i", 0.475, 0.3081, 0.0336], ["O", "2i", 0.2148, 0.822, 0.9791], ["O", "2i", 0.2525, 0.5781, 0.2727], ["O", "2i", 0.3427, 0.4663, 0.5984], ["Cl", "2i", 0.3021, 0.1004, 0.5734]], "relaxed_in": "r²SCAN+rVV10", "starting_structure": "a measured one from the Crystallography Open Database"}, "values": {"band_gap_eV": 4.01, "gap_type": "indirect", "valence_top_at": "near k = (0.36, 0.03, 0.07)", "conduction_bottom_at": "zone-boundary point k = (0, 0, 0.5)", "least_direct_gap_eV": 4.07, "least_direct_gap_at": "zone-boundary point k = (0, 0.5, −0.5)", "band_gap_with_spin_orbit_eV": 4.01}, "ground_state": {"method": "r²SCAN+rVV10", "program": "dft", "energy_above_hull_meV_per_atom": 165, "band_gap_eV": 3.23, "magnetic_order": "none"}, "notes_on_the_results": {"notes": ["Spin–orbit coupling doesn't change the gap in r²SCAN on this structure, and so is taken not to change HSE06's.", "The remaining notes are on the crystal's structure and ground state.", "Its volume ends 8% smaller than in the measured structure from which it began. The calculation leaves out thermal and zero-point expansion."]}, "run_times": {"this_property": ["HSE06 single point with band energies (62 atoms, 12 k-points, bands at 5 k-points): 30 s on 16 vCPUs (AMD EPYC).", "r²SCAN single point, 2 runs (62 atoms): 8 s (16 k-points) and 17 s (84 k-points) on 16 vCPUs (AMD EPYC).", "r²SCAN single point with band energies, 2 runs (62 atoms, 16 k-points): 13 s (bands at 45 k-points) and 21 s (bands at 82 k-points) on 16 vCPUs (AMD EPYC).", "r²SCAN+SOC single point with band energies (62 atoms, 16 k-points, with a search for the band edges over many further k-points): 24 s on 16 vCPUs (AMD EPYC).", "Together these used 30 vCPU-minutes.", "Of these, the runs added for a study of the band edges with spin–orbit coupling (methods run: r²SCAN, r²SCAN+SOC) used 22 vCPU-minutes.", "A calculation may also rest on runs that weren't added for it."]}}